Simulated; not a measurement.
{"formula": "HfZrO4", "space_group": "Cmmm", "property": "core-level binding energy in X-ray photoemission", "of": {"line": "Zr 3d5/2"}, "method": {"name": "HSE06 without the valence electrons' spin–orbit coupling, with a core electron taken out of one atom in a supercell of 48 atoms, and the valence electrons relaxed (ΔSCF)", "program": "dft", "known_error": "In our tests without moments, this calculation in HSE06 put 15 measured lines of elements past Ti too low by 0.4 to 2.8 eV, so only differences between one element's crystals should be set against measurements."}, "notes": ["The hole leaves the supercell charged. The DFT code adds 0.54 eV for its periodic images, with the electrons' permittivity of 4.3 to 4.9 that it gives in r²SCAN.", "Counted from the valence band's top, an energy tells as much of that top as of the atom's charge, and a spectrum that is counted from the Fermi level would lie higher.", "The energies are the calculation's own, with no measured line to set their scale. In the supercell, the DFT code's search for a lower state of the electrons was off. Satellites, vibrations and surfaces are left out.", "The remaining notes are on the crystal's structure and ground state.", "The gap in r²SCAN is typically 20 to 30% too narrow, by our tests."], "caution": "The crystal's structure or ground state is in some doubt; see the notes after the results.", "structure": {"cell": {"a": 6.856, "b": 6.871, "c": 3.238}, "sites": [["Hf", "2a", 0, 0, 0], ["Zr", "2c", 0.5, 0, 0.5], ["O", "4g", 0.3043, 0, 0], ["O", "4j", 0, 0.1935, 0.5]], "relaxed_in": "r²SCAN", "starting_structure": "a calculated one from the Materials Project"}, "values": {"binding_energy_from_the_valence_band_top_eV": 178.22, "counted_from": "the valence band's top"}, "ground_state": {"method": "r²SCAN", "program": "dft", "energy_above_hull_meV_per_atom": 52, "magnetic_order": "none"}, "notes_on_the_results": {"notes": ["The same calculation in plain r²SCAN gives 180.08 eV. Part of that difference is the core's own, and alike in all of the element's crystals.", "The remaining notes are on the crystal's structure and ground state.", "Another structure of this formula, one from the Materials Project in space group I4_1md, lies 15 meV per atom below the crystal."]}, "run_times": {"this_property": ["HSE06 single point (6 atoms, 64 k-points): 6 s on 16 vCPUs (AMD EPYC).", "r²SCAN DFPT permittivity and Born charges with their ground state (6 atoms, 128 k-points, 128-point k-mesh for the density and further k-points of its own for the field's response): 17 s on 4 vCPUs (AMD EPYC).", "pydefect, image-charge correction: 1 s on 4 vCPUs (AMD EPYC).", "HSE06 ΔSCF core-level binding energy from a ground state and a spin-polarised core-hole run (48 atoms, 2×2×2 k-mesh): 8.5 min on 16 vCPUs (AMD EPYC).", "r²SCAN single point (6 atoms, 64 k-points): 3 s on 4 vCPUs (AMD EPYC).", "r²SCAN ΔSCF core-level binding energy from a ground state and a spin-polarised core-hole run (48 atoms, 2×2×2 k-mesh): 29 s on 16 vCPUs (AMD EPYC).", "Together these used 2.5 vCPU-hours."]}}